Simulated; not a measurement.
{"material": "amorphous Al₀.₉Sr₀.₁O₁.₄₅ on Si", "family": "amorphous insulators on silicon, germanium and other cubic channels", "design": {"channel": "Si", "host": "Al", "guest": "Sr", "share": 0.1, "nitrogen": 0}, "what": "one periodic stack of amorphous Al₀.₉Sr₀.₁O₁.₄₅ and Si(001), with two interfaces", "formula": "Al48Sr5O93Si88", "method": "A stack is periodic, with two abrupt interfaces on Si(001), and has no native oxide, interlayer, hydrogen or fixed charge. The insulator has just enough extra anions to take the electrons of the faces' cut bonds. The insulator was melted and quenched between the faces by the learned potential PET-MAD, with every mass set to 25 u, under restraints that keep the channel whole, its back bonds free of anions, the anions apart and the film unpolarised. Then r²SCAN relaxed it for up to about eight steps at one k-point, with the channel's inner planes held, and lined up the two sides by the potentials at their atoms. The insulator's edges are medians over 6 cells of the glass alone, which PET-MAD quenched and r²SCAN relaxed. They are from PBE0 with 1/ε∞ of exact exchange, in one snapshot of PET-MAD's zero-point and 300 K vibrations. The channel's edges are HSE06's at r²SCAN's lattice, with the valence edge raised as spin–orbit coupling raises r²SCAN's. The code is our DFT code, but for the channel's lattice and spin–orbit shift and the glass's ε∞, which are VASP's.", "check_against_measurements": {"summary": "This method failed its check, against internal photoemission from one group on 12 channels and photoemission from seven groups on silicon. Between channels, a change in the insulator's conduction edge over the channel's valence edge was 0.68 eV off (root mean square), where 0.5 was allowed and predicting no change gives 0.70. A change of insulator was 0.69 eV off for electrons, against 0.64, and 0.87 for holes, against 0.92. Without silica, both were about twice as far off as predicting no change. Against internal photoemission, the conduction edges of insulators other than silica lay 0.5 eV too low on silicon, on average, and 0.5 eV too high on germanium. Barriers for holes were 0.7 eV too high on average, and Al₂O₃'s and HfO₂'s on silicon 0.9 to 2.3 eV too high. Nine of the alloy channels weren't compared, SiGe among them. The channel's gap, which the barrier for electrons subtracts, is unchecked, as are the density, the permittivity and the bonds.", "properties": {}}, "caveats": ["The potential feels no long-range field, and it sets where the ions near the interface end up, and so the interface's dipole. Melting eight pairs again in r²SCAN moved their mean barriers by up to 0.7 eV, and the standard errors leave that out.", "A stack has a gap if r²SCAN gives it over 0.3 eV at its one k-point. The others are averaged in, and the mean is unsound if they are the majority.", "By our own rule, a cell is partly crystallised if its cations' strongest Bragg peak is over half a perfect crystal's. Glassy ones have 0.15 to 0.4 of it, and some lie between.", "The hybrid's gaps of these glasses can miss those of real films by about 2 eV either way. Silica's is 9.9 eV against a measured 8.9 (Afanas'ev and Stesmans, 2000)."], "why_null": "On silicon, melts by this potential put the conduction edges of Al₂O₃, AlN and ZrO₂ 0.9 to 1.7 eV below those from internal photoemission, so such melts' barriers are left null where the cations are mostly Al or mostly Zr.", "against_photoemission": "This very pair wasn't compared. In the check's Al₂O₃ on Si, the insulator's conduction edge over the channel's valence edge is 1.37 eV below the median of 4 series of measurements (whose values span 0.6 eV), and the barrier for holes is 1.87 eV above the median of 6 series of measurements (whose values span 1.0 eV). This design may miss by another amount.", "this_stack": {"electron_barrier_ev": null, "hole_barrier_ev": null, "r2scan_gap_at_one_k_point_ev": 0.636}, "mean_of_all_stacks": {"electron_barrier_ev": null, "hole_barrier_ev": null, "percent_with_a_gap": 100.0}, "partly_crystallised": false, "strongest_bragg_peak_of_the_cations": 0.243, "mean_atom_of_the_channel_faces": {"bonds_to_insulator_anions": 1.938, "bonds_to_insulator_cations": 0.0, "bonds_along_the_face": 0.0, "share_with_under_four_bonds": 0.062}, "largest_force_left_ev_angstrom": 0.027, "quench_ps": 13.8, "structure_from_learned_potential": {"lattice_angstrom": [[10.88, 0.0, 0.0], [0.0, 10.88, 0.0], [0.0, 0.0, 31.204]], "sites_fractional": [["Si", 0.0239, 0.0295, 0.4223], ["Si", 0.2328, 0.2243, 0.4378], ["Si", 0.0231, 0.5132, 0.4383], ["Si", 0.2357, 0.7221, 0.435], ["Si", 0.5337, 0.0334, 0.4359], ["Si", 0.7348, 0.2449, 0.4293], ["Si", 0.5204, 0.5433, 0.4399], ["Si", 0.736, 0.7445, 0.4355], ["Si", 0.128, 0.3705, 0.3946], ["Si", 0.3769, 0.1249, 0.3935], ["Si", 0.1291, 0.8679, 0.3925], ["Si", 0.3788, 0.6274, 0.3903], ["Si", 0.6145, 0.3868, 0.394], ["Si", 0.8685, 0.1295, 0.3869], ["Si", 0.6258, 0.8802, 0.3922], ["Si", 0.8751, 0.6221, 0.3958], ["Si", 0.0038, 0.2549, 0.348], ["Si", 0.2537, 0.9992, 0.3493], ["Si", 0.9968, 0.7469, 0.3498], ["Si", 0.2509, 0.4971, 0.3494], ["Si", 0.4972, 0.254, 0.3496], ["Si", 0.7489, 0.9965, 0.3467], ["Si", 0.501, 0.7555, 0.3482], ["Si", 0.7501, 0.5009, 0.3501], ["Si", 0.125, 0.125, 0.3051], ["Si", 0.375, 0.375, 0.3051], ["Si", 0.125, 0.625, 0.3051], ["Si", 0.375, 0.875, 0.3051], ["Si", 0.625, 0.125, 0.3051], ["Si", 0.875, 0.375, 0.3051], ["Si", 0.625, 0.625, 0.3051], ["Si", 0.875, 0.875, 0.3051], ["Si", 0.0, 0.0, 0.2615], ["Si", 0.25, 0.25, 0.2615], ["Si", 0.0, 0.5, 0.2615], ["Si", 0.25, 0.75, 0.2615], ["Si", 0.5, 0.0, 0.2615], ["Si", 0.75, 0.25, 0.2615], ["Si", 0.5, 0.5, 0.2615], ["Si", 0.75, 0.75, 0.2615], ["Si", 0.125, 0.375, 0.2179], ["Si", 0.375, 0.125, 0.2179], ["Si", 0.125, 0.875, 0.2179], ["Si", 0.375, 0.625, 0.2179], ["Si", 0.625, 0.375, 0.2179], ["Si", 0.875, 0.125, 0.2179], ["Si", 0.625, 0.875, 0.2179], ["Si", 0.875, 0.625, 0.2179], ["Si", 0.0, 0.25, 0.1743], ["Si", 0.25, 0.0, 0.1743], ["Si", 0.0, 0.75, 0.1743], ["Si", 0.25, 0.5, 0.1743], ["Si", 0.5, 0.25, 0.1743], ["Si", 0.75, 0.0, 0.1743], ["Si", 0.5, 0.75, 0.1743], ["Si", 0.75, 0.5, 0.1743], ["Si", 0.125, 0.125, 0.1307], ["Si", 0.375, 0.375, 0.1307], ["Si", 0.125, 0.625, 0.1307], ["Si", 0.375, 0.875, 0.1307], ["Si", 0.625, 0.125, 0.1307], ["Si", 0.875, 0.375, 0.1307], ["Si", 0.625, 0.625, 0.1307], ["Si", 0.875, 0.875, 0.1307], ["Si", 0.0102, 0.9921, 0.0863], ["Si", 0.2474, 0.2514, 0.085], ["Si", 0.0007, 0.4991, 0.0843], ["Si", 0.2486, 0.7506, 0.0844], ["Si", 0.4989, 0.0004, 0.0878], ["Si", 0.7545, 0.2495, 0.0845], ["Si", 0.5111, 0.489, 0.088], ["Si", 0.7533, 0.7474, 0.0906], ["Si", 0.1218, 0.3744, 0.0377], ["Si", 0.3816, 0.1264, 0.0424], ["Si", 0.1301, 0.8763, 0.0338], ["Si", 0.3836, 0.6149, 0.0491], ["Si", 0.6323, 0.3727, 0.0368], ["Si", 0.8879, 0.1199, 0.0451], ["Si", 0.6281, 0.8698, 0.0501], ["Si", 0.8708, 0.6315, 0.0434], ["Si", 0.0252, 0.214, 0.9952], ["Si", 0.2532, 0.0286, 0.9924], ["Si", 0.9531, 0.7839, 0.9979], ["Si", 0.2817, 0.4837, 0.002], ["Si", 0.4786, 0.2674, 0.9953], ["Si", 0.7536, 0.9909, 0.0079], ["Si", 0.5226, 0.7272, 0.0084], ["Si", 0.7306, 0.5336, 0.9965], ["O", 0.2304, 0.8788, 0.6882], ["O", 0.9786, 0.2139, 0.6704], ["O", 0.3962, 0.5585, 0.6497], ["Al", 0.0555, 0.0746, 0.6821], ["Al", 0.5648, 0.0493, 0.5312], ["O", 0.0122, 0.9694, 0.9289], ["Sr", 0.1261, 0.6174, 0.6437], ["O", 0.3794, 0.3005, 0.6188], ["O", 0.7427, 0.1514, 0.6923], ["Al", 0.466, 0.8435, 0.7605], ["O", 0.1297, 0.6194, 0.4446], ["O", 0.996, 0.4726, 0.4892], ["O", 0.7069, 0.9014, 0.6354], ["O", 0.0021, 0.144, 0.8646], ["O", 0.4326, 0.4224, 0.711], ["O", 0.5673, 0.724, 0.632], ["O", 0.067, 0.6824, 0.7129], ["Al", 0.1495, 0.1185, 0.8503], ["Al", 0.2967, 0.3277, 0.8377], ["O", 0.1941, 0.1184, 0.708], ["Al", 0.7893, 0.4822, 0.6651], ["Al", 0.8784, 0.8137, 0.5211], ["O", 0.4175, 0.6903, 0.5593], ["O", 0.0666, 0.5732, 0.9045], ["O", 0.3549, 0.9677, 0.7552], ["O", 0.8023, 0.3547, 0.75], ["Al", 0.7045, 0.4466, 0.5877], ["O", 0.7925, 0.0058, 0.9021], ["Al", 0.8854, 0.3557, 0.5109], ["Al", 0.3826, 0.85, 0.9296], ["Al", 0.4043, 0.7065, 0.8471], ["Al", 0.2146, 0.6279, 0.9133], ["O", 0.9615, 0.7666, 0.6179], ["Al", 0.4303, 0.1514, 0.614], ["O", 0.2291, 0.7933, 0.9204], ["Al", 0.7674, 0.3986, 0.9032], ["Al", 0.2466, 0.9359, 0.7993], ["O", 0.1886, 0.8496, 0.5893], ["O", 0.9925, 0.9519, 0.7125], ["Sr", 0.3811, 0.3521, 0.5409], ["Sr", 0.9805, 0.5191, 0.7558], ["O", 0.7755, 0.7197, 0.8983], ["O", 0.9494, 0.2253, 0.533], ["Al", 0.1075, 0.8289, 0.7235], ["Al", 0.0467, 0.4937, 0.8555], ["Al", 0.3498, 0.6235, 0.5141], ["O", 0.2255, 0.5391, 0.5315], ["Al", 0.616, 0.8329, 0.68], ["O", 0.1464, 0.3809, 0.8379], ["O", 0.6449, 0.4937, 0.8847], ["O", 0.2563, 0.5653, 0.961], ["O", 0.5757, 0.9231, 0.5681], ["Al", 0.6251, 0.6626, 0.8853], ["O", 0.8347, 0.1043, 0.61], ["O", 0.6715, 0.0682, 0.9752], ["Al", 0.8723, 0.1061, 0.5543], ["Al", 0.343, 0.0334, 0.7021], ["O", 0.4328, 0.3754, 0.8576], ["O", 0.7752, 0.7445, 0.5594], ["O", 0.1737, 0.0973, 0.795], ["Al", 0.0266, 0.8912, 0.5935], ["Sr", 0.345, 0.8997, 0.5392], ["O", 0.6372, 0.1406, 0.4477], ["O", 0.4428, 0.8134, 0.9778], ["O", 0.0768, 0.008, 0.6312], ["O", 0.5959, 0.1913, 0.7525], ["O", 0.8059, 0.4981, 0.9512], ["O", 0.2936, 0.6109, 0.8662], ["O", 0.7992, 0.8258, 0.473], ["Al", 0.7263, 0.7549, 0.7687], ["Al", 0.0561, 0.3504, 0.6869], ["O", 0.7451, 0.8325, 0.7175], ["O", 0.1186, 0.8464, 0.7809], ["O", 0.818, 0.0712, 0.7689], ["O", 0.4462, 0.5217, 0.4845], ["O", 0.9495, 0.2239, 0.9512], ["Al", 0.069, 0.5744, 0.5306], ["O", 0.498, 0.9886, 0.4842], ["O", 0.3282, 0.0103, 0.9426], ["O", 0.0011, 0.5422, 0.5795], ["Al", 0.8266, 0.2142, 0.6498], ["O", 0.4875, 0.7727, 0.8935], ["O", 0.7758, 0.4283, 0.5404], ["O", 0.5088, 0.7238, 0.7185], ["O", 0.3025, 0.7511, 0.4809], ["O", 0.1514, 0.1354, 0.9832], ["O", 0.4993, 0.2144, 0.9462], ["O", 0.1223, 0.1182, 0.4456], ["Al", 0.0022, 0.7735, 0.8148], ["O", 0.9417, 0.4649, 0.6796], ["O", 0.0877, 0.3243, 0.7409], ["Al", 0.4655, 0.2986, 0.7498], ["Al", 0.9051, 0.6011, 0.9154], ["Al", 0.116, 0.8886, 0.896], ["Al", 0.6579, 0.8025, 0.5932], ["Al", 0.4017, 0.1355, 0.9078], ["O", 0.7398, 0.2433, 0.9029], ["O", 0.8409, 0.8848, 0.9824], ["O", 0.8899, 0.4694, 0.8759], ["O", 0.4249, 0.1828, 0.7028], ["O", 0.5249, 0.9599, 0.6994], ["O", 0.9875, 0.8244, 0.8683], ["O", 0.0255, 0.6172, 0.8195], ["O", 0.2061, 0.9605, 0.8567], ["Al", 0.6924, 0.4695, 0.7548], ["Al", 0.7579, 0.2032, 0.7464], ["O", 0.8227, 0.3145, 0.4613], ["O", 0.3633, 0.8065, 0.8061], ["O", 0.3744, 0.3727, 0.9876], ["O", 0.2836, 0.1908, 0.8732], ["O", 0.7102, 0.0964, 0.5457], ["Al", 0.4779, 0.6117, 0.6038], ["Al", 0.8864, 0.6507, 0.59], ["O", 0.6208, 0.6337, 0.9819], ["O", 0.2942, 0.266, 0.4803], ["O", 0.5792, 0.1274, 0.6347], ["O", 0.6299, 0.6442, 0.4502], ["O", 0.4436, 0.1273, 0.5572], ["O", 0.3439, 0.0327, 0.6387], ["Al", 0.8571, 0.936, 0.7424], ["Al", 0.222, 0.9326, 0.6356], ["Al", 0.4996, 0.5702, 0.6966], ["O", 0.5432, 0.6298, 0.8348], ["O", 0.6591, 0.5155, 0.6992], ["Al", 0.928, 0.1099, 0.9112], ["O", 0.5503, 0.482, 0.5836], ["O", 0.9572, 0.7302, 0.9486], ["O", 0.7581, 0.6017, 0.7737], ["O", 0.563, 0.4184, 0.7832], ["Al", 0.6829, 0.0372, 0.6051], ["O", 0.6071, 0.8482, 0.7885], ["Al", 0.8763, 0.862, 0.9149], ["Al", 0.5442, 0.4663, 0.8384], ["Al", 0.651, 0.1212, 0.9232], ["O", 0.7708, 0.574, 0.6192], ["Al", 0.5772, 0.1184, 0.6953], ["O", 0.3275, 0.2831, 0.7808], ["Al", 0.3457, 0.3958, 0.6618], ["Sr", 0.6866, 0.0173, 0.8301], ["O", 0.7532, 0.3491, 0.633], ["O", 0.9362, 0.9517, 0.5487], ["Al", 0.1927, 0.2134, 0.7564], ["O", 0.0058, 0.7213, 0.5218], ["O", 0.5346, 0.0655, 0.8868], ["O", 0.8677, 0.8278, 0.7867], ["O", 0.1877, 0.4072, 0.6634]]}, "structure_after_r2scan": {"lattice_angstrom": [[10.88, 0.0, 0.0], [0.0, 10.88, 0.0], [0.0, 0.0, 31.204]], "sites_fractional": [["Si", 0.0272, 0.0345, 0.4203], ["Si", 0.2334, 0.2261, 0.4377], ["Si", 0.0216, 0.5133, 0.4391], ["Si", 0.2325, 0.7215, 0.4356], ["Si", 0.5322, 0.0314, 0.4368], ["Si", 0.7326, 0.2422, 0.4302], ["Si", 0.5192, 0.5435, 0.4403], ["Si", 0.7343, 0.7424, 0.4353], ["Si", 0.1269, 0.3719, 0.3952], ["Si", 0.3771, 0.1246, 0.3942], ["Si", 0.1284, 0.8673, 0.3926], ["Si", 0.3768, 0.6272, 0.3912], ["Si", 0.6136, 0.386, 0.3952], ["Si", 0.8657, 0.1294, 0.3868], ["Si", 0.6241, 0.8792, 0.3928], ["Si", 0.8736, 0.6202, 0.3963], ["Si", 0.004, 0.2549, 0.348], ["Si", 0.2542, 0.0003, 0.3493], ["Si", 0.9957, 0.7454, 0.3498], ["Si", 0.2504, 0.4972, 0.3494], ["Si", 0.4976, 0.2535, 0.3497], ["Si", 0.7476, 0.9949, 0.3467], ["Si", 0.4997, 0.7545, 0.3484], ["Si", 0.7488, 0.4994, 0.3502], ["Si", 0.125, 0.125, 0.3051], ["Si", 0.375, 0.375, 0.3051], ["Si", 0.125, 0.625, 0.3051], ["Si", 0.375, 0.875, 0.3051], ["Si", 0.625, 0.125, 0.3051], ["Si", 0.875, 0.375, 0.3051], ["Si", 0.625, 0.625, 0.3051], ["Si", 0.875, 0.875, 0.3051], ["Si", 0.0, 0.0, 0.2615], ["Si", 0.25, 0.25, 0.2615], ["Si", 0.0, 0.5, 0.2615], ["Si", 0.25, 0.75, 0.2615], ["Si", 0.5, 0.0, 0.2615], ["Si", 0.75, 0.25, 0.2615], ["Si", 0.5, 0.5, 0.2615], ["Si", 0.75, 0.75, 0.2615], ["Si", 0.125, 0.375, 0.2179], ["Si", 0.375, 0.125, 0.2179], ["Si", 0.125, 0.875, 0.2179], ["Si", 0.375, 0.625, 0.2179], ["Si", 0.625, 0.375, 0.2179], ["Si", 0.875, 0.125, 0.2179], ["Si", 0.625, 0.875, 0.2179], ["Si", 0.875, 0.625, 0.2179], ["Si", 0.0, 0.25, 0.1743], ["Si", 0.25, 0.0, 0.1743], ["Si", 0.0, 0.75, 0.1743], ["Si", 0.25, 0.5, 0.1743], ["Si", 0.5, 0.25, 0.1743], ["Si", 0.75, 0.0, 0.1743], ["Si", 0.5, 0.75, 0.1743], ["Si", 0.75, 0.5, 0.1743], ["Si", 0.125, 0.125, 0.1307], ["Si", 0.375, 0.375, 0.1307], ["Si", 0.125, 0.625, 0.1307], ["Si", 0.375, 0.875, 0.1307], ["Si", 0.625, 0.125, 0.1307], ["Si", 0.875, 0.375, 0.1307], ["Si", 0.625, 0.625, 0.1307], ["Si", 0.875, 0.875, 0.1307], ["Si", 0.0085, 0.9937, 0.0867], ["Si", 0.2454, 0.2531, 0.0854], ["Si", 0.9992, 0.5004, 0.085], ["Si", 0.2466, 0.7525, 0.0849], ["Si", 0.4968, 0.0021, 0.0886], ["Si", 0.7526, 0.2516, 0.0853], ["Si", 0.5081, 0.4916, 0.088], ["Si", 0.7512, 0.7493, 0.0907], ["Si", 0.1192, 0.3777, 0.0381], ["Si", 0.379, 0.1277, 0.0435], ["Si", 0.1271, 0.8772, 0.0339], ["Si", 0.3798, 0.6182, 0.0494], ["Si", 0.6302, 0.3745, 0.0373], ["Si", 0.8852, 0.1228, 0.0465], ["Si", 0.6247, 0.8729, 0.0508], ["Si", 0.8696, 0.6319, 0.0439], ["Si", 0.0209, 0.2171, 0.9971], ["Si", 0.2477, 0.0326, 0.9941], ["Si", 0.9487, 0.7864, 0.9988], ["Si", 0.2779, 0.488, 0.0025], ["Si", 0.4736, 0.2709, 0.9975], ["Si", 0.751, 0.995, 0.0098], ["Si", 0.5187, 0.7313, 0.0096], ["Si", 0.7267, 0.5377, 0.9978], ["O", 0.2212, 0.8865, 0.6901], ["O", 0.9669, 0.2149, 0.672], ["O", 0.3874, 0.5577, 0.6497], ["Al", 0.0439, 0.0759, 0.6833], ["Al", 0.5588, 0.0473, 0.5323], ["O", 0.0064, 0.9722, 0.9304], ["Sr", 0.1174, 0.6142, 0.6457], ["O", 0.3721, 0.3004, 0.62], ["O", 0.7316, 0.1546, 0.6937], ["Al", 0.4629, 0.8577, 0.7583], ["O", 0.124, 0.6226, 0.4479], ["O", 0.9942, 0.4681, 0.4898], ["O", 0.6984, 0.8987, 0.6374], ["O", 0.9994, 0.149, 0.8672], ["O", 0.4284, 0.4245, 0.7113], ["O", 0.5611, 0.7183, 0.6338], ["O", 0.064, 0.6847, 0.7149], ["Al", 0.1454, 0.1223, 0.852], ["Al", 0.2907, 0.3331, 0.8388], ["O", 0.1801, 0.126, 0.7094], ["Al", 0.7842, 0.4856, 0.664], ["Al", 0.8669, 0.8127, 0.5224], ["O", 0.4135, 0.69, 0.5599], ["O", 0.0604, 0.5773, 0.9057], ["O", 0.3453, 0.9782, 0.7556], ["O", 0.7928, 0.3566, 0.7523], ["Al", 0.7005, 0.4475, 0.5873], ["O", 0.7871, 0.0114, 0.9036], ["Al", 0.8832, 0.3515, 0.512], ["Al", 0.3766, 0.8539, 0.9306], ["Al", 0.3978, 0.7163, 0.8462], ["Al", 0.2089, 0.6329, 0.9136], ["O", 0.9561, 0.7613, 0.6183], ["Al", 0.423, 0.1517, 0.6153], ["O", 0.2225, 0.7977, 0.9226], ["Al", 0.7585, 0.4053, 0.9035], ["Al", 0.2413, 0.9418, 0.8001], ["O", 0.1816, 0.8511, 0.5907], ["O", 0.9846, 0.9535, 0.7146], ["Sr", 0.3769, 0.351, 0.5418], ["Sr", 0.9707, 0.5241, 0.7567], ["O", 0.7684, 0.7262, 0.8987], ["O", 0.9452, 0.2227, 0.5359], ["Al", 0.1006, 0.8321, 0.7252], ["Al", 0.0398, 0.4981, 0.8565], ["Al", 0.3472, 0.6228, 0.5143], ["O", 0.2232, 0.5387, 0.5325], ["Al", 0.6119, 0.8297, 0.6821], ["O", 0.1402, 0.3852, 0.8398], ["O", 0.6376, 0.5022, 0.8847], ["O", 0.2529, 0.5671, 0.9608], ["O", 0.5695, 0.9226, 0.5704], ["Al", 0.6182, 0.6707, 0.8845], ["O", 0.8245, 0.1016, 0.6119], ["O", 0.6703, 0.0729, 0.9768], ["Al", 0.8649, 0.104, 0.5561], ["Al", 0.3251, 0.0419, 0.7031], ["O", 0.4246, 0.3857, 0.8587], ["O", 0.7644, 0.7458, 0.5603], ["O", 0.1676, 0.1028, 0.7968], ["Al", 0.0185, 0.8887, 0.5951], ["Sr", 0.3398, 0.8981, 0.5401], ["O", 0.6361, 0.1377, 0.4493], ["O", 0.4391, 0.816, 0.9783], ["O", 0.0663, 0.0067, 0.6329], ["O", 0.5868, 0.1925, 0.7546], ["O", 0.7985, 0.5033, 0.9517], ["O", 0.2853, 0.6231, 0.8658], ["O", 0.7987, 0.8234, 0.4728], ["Al", 0.7179, 0.7572, 0.7707], ["Al", 0.0465, 0.3502, 0.6886], ["O", 0.7415, 0.8303, 0.7191], ["O", 0.1126, 0.851, 0.7826], ["O", 0.81, 0.0734, 0.7701], ["O", 0.4447, 0.5215, 0.4851], ["O", 0.942, 0.2254, 0.9536], ["Al", 0.0654, 0.5646, 0.5326], ["O", 0.4943, 0.9863, 0.4853], ["O", 0.3216, 0.0141, 0.9447], ["O", 0.0013, 0.5306, 0.5821], ["Al", 0.8157, 0.2145, 0.6507], ["O", 0.4808, 0.7786, 0.8938], ["O", 0.774, 0.4281, 0.5405], ["O", 0.5041, 0.7243, 0.7192], ["O", 0.2987, 0.7511, 0.4818], ["O", 0.1473, 0.1401, 0.9843], ["O", 0.4927, 0.2166, 0.9485], ["O", 0.121, 0.12, 0.4464], ["Al", 0.9962, 0.7777, 0.8158], ["O", 0.9341, 0.4665, 0.6808], ["O", 0.0752, 0.3283, 0.7431], ["Al", 0.458, 0.302, 0.7508], ["Al", 0.8982, 0.606, 0.9158], ["Al", 0.111, 0.8928, 0.8973], ["Al", 0.6508, 0.7991, 0.5953], ["Al", 0.3957, 0.139, 0.9097], ["O", 0.7288, 0.2505, 0.904], ["O", 0.8377, 0.8883, 0.985], ["O", 0.883, 0.4743, 0.8767], ["O", 0.4166, 0.1837, 0.7042], ["O", 0.5238, 0.9561, 0.7044], ["O", 0.9831, 0.8288, 0.8694], ["O", 0.0182, 0.6212, 0.8206], ["O", 0.2021, 0.9648, 0.8583], ["Al", 0.6843, 0.4727, 0.7548], ["Al", 0.749, 0.2055, 0.7477], ["O", 0.8206, 0.3071, 0.4633], ["O", 0.3601, 0.8174, 0.8055], ["O", 0.3703, 0.3762, 0.9893], ["O", 0.2798, 0.1955, 0.8745], ["O", 0.7033, 0.0953, 0.547], ["Al", 0.4714, 0.6089, 0.604], ["Al", 0.888, 0.6479, 0.5861], ["O", 0.6177, 0.6379, 0.984], ["O", 0.292, 0.2663, 0.4811], ["O", 0.5695, 0.1225, 0.6368], ["O", 0.6288, 0.6434, 0.4518], ["O", 0.4378, 0.1252, 0.5588], ["O", 0.3337, 0.0365, 0.6409], ["Al", 0.8489, 0.9373, 0.7441], ["Al", 0.2134, 0.9344, 0.6368], ["Al", 0.4941, 0.5728, 0.6958], ["O", 0.5356, 0.6371, 0.8345], ["O", 0.6546, 0.5182, 0.6989], ["Al", 0.9238, 0.1124, 0.9131], ["O", 0.5453, 0.4799, 0.5842], ["O", 0.9496, 0.7342, 0.9492], ["O", 0.7484, 0.6038, 0.7753], ["O", 0.5553, 0.4217, 0.784], ["Al", 0.673, 0.0335, 0.6065], ["O", 0.6012, 0.8556, 0.7891], ["Al", 0.8707, 0.8657, 0.9149], ["Al", 0.5368, 0.4738, 0.8384], ["Al", 0.6462, 0.1251, 0.9248], ["O", 0.7698, 0.5742, 0.6173], ["Al", 0.5677, 0.1162, 0.6975], ["O", 0.3194, 0.2885, 0.7818], ["Al", 0.3387, 0.396, 0.6628], ["Sr", 0.6752, 0.0259, 0.8309], ["O", 0.7463, 0.3503, 0.6332], ["O", 0.929, 0.9487, 0.5502], ["Al", 0.182, 0.2198, 0.7584], ["O", 0.9834, 0.7064, 0.5291], ["O", 0.5282, 0.0674, 0.8894], ["O", 0.8606, 0.8298, 0.7886], ["O", 0.1809, 0.4051, 0.6665]]}, "definitions": "The barrier for holes is the channel's valence edge less the insulator's, and that for electrons is the insulator's conduction edge less the channel's. By our own rule, the glass's valence edge passes over one filled level for every 20 anions, which in oxides usually puts it 0.2 to 0.7 eV under the highest, and with nitrogen can put it further. Its conduction edge passes over up to as many empty levels that are spread over fewer than ten atoms.", "run_times": ["r²SCAN and HSE06 on the channel's crystal in our DFT code (8 atoms): 26 s on 16 vCPUs (Intel Xeon).", "melt, quench and vibrations of the glass with PET-MAD, 6 runs (120 atoms): 1,367 to 4,129 s each on 4 vCPUs (AMD EPYC, Intel Xeon).", "r²SCAN relaxation of the glass in our DFT code, 6 runs (120 atoms): 89 to 369 s each on 16 vCPUs (AMD EPYC, Intel Xeon).", "levels of the glass in our DFT code, once with HSE06 and twice with dielectric-dependent PBE0, 6 runs (120 atoms): 145 to 418 s each on 16 vCPUs (AMD EPYC, Intel Xeon).", "melt and quench of the insulator on the channel with PET-MAD, 10 runs (234 atoms): 518 to 1,430 s each on 16 vCPUs (AMD EPYC, Intel Xeon).", "r²SCAN relaxation of the stack in our DFT code, 10 runs (234 atoms): 110 to 267 s each on 16 vCPUs (Intel Xeon)."]}